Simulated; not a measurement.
{"formula": "Pr2USe5", "space_group": "Pnma", "property": "surface energy and band edges", "of": {"face": "(1 0 0)", "termination": "half a plane of Se, with U at 0.12 Å beneath it as cut"}, "method": {"name": "r²SCAN+rVV10 on a slab", "program": "our DFT code", "known_error": "Magnets with a gap are untested, and on ten faces of other crystals ionisation energies were on average 0.8 eV too low in r²SCAN and 0.4 eV off in HSE06, and up to 1.7 and 1.1 too low."}, "notes": ["The slab was started in the crystal's magnetic order, and no other was tried at the face.", "Its f electrons can settle in other orbitals than the crystal's, which isn't checked directly. In our tests that moved a metal's surface energy by about 0.1 J/m², and made an oxide's far too high.", "The moments are sizes, for each element's outermost atoms, however deep those lie. Each is within a sphere whose radius is about 0.4 of its atom's shortest bond, so a change in that bond at the face changes the value by that alone.", "The cut leaves half of one plane on each side, and a face that ends in a whole plane can have very different values.", "The cut breaks 9.0 U–Se (2.88 to 2.95 Å) and 6.0 Pr–Se (3.06 Å) bonds per nm², for the two new faces together.", "The slab's atoms weren't shaken in DFT, so any distortion that orders the orbitals at the face may have been missed. In our tests with a U on six faces whose ions have a choice of orbitals, shaking lowered two surface energies, by 12 and 23%.", "The band edges leave out the 4f levels of Pr, which may really lie in the gap and set the ionisation energy or the affinity.", "The slab is bare and stoichiometric. A learned potential (PET-OMat) chose its cut and starting positions, from which r²SCAN+rVV10 relaxed it, with its middle held. A reconstruction may have been missed.", "The remaining notes are on the crystal's structure and ground state.", "Pr is calculated as trivalent, with its 4f electrons held in the core, so their moment and levels are left out. Its PAW file is pslibrary's, regenerated with an added f projector that was set by agreement with VASP.", "A partly filled 5f shell has several states in r²SCAN, and a calculation can end in one that is up to 0.1 eV per atom above the lowest, with another gap and another ranking of the magnetic orders.", "The ground state's moments on uranium are the spins alone, without the orbital moments that spin–orbit coupling brings. The real moments on uranium, and their order, may be quite different, or they may vanish.", "r²SCAN puts the filled 5f levels of uranium too high and the empty ones too low, so the real gap may be much wider than r²SCAN's.", "r²SCAN+rVV10 can choose the wrong magnetic order, or give one to a crystal that really has none."], "caution": "Some of these results are doubtful; see the notes after them.", "structure": {"cell": {"a": 12.394, "b": 8.493, "c": 7.883}, "sites": [["Pr", "8d", 0.1775, 0.0006, 0.0249], ["U", "4c", 0.4895, 0.25, 0.0752], ["Se", "4c", 0.2147, 0.25, 0.3043], ["Se", "4c", 0.3152, 0.25, 0.8304], ["Se", "4c", 0.4993, 0.25, 0.4575], ["Se", "8d", 0.094, 0.0437, 0.6647]], "relaxed_in": "r²SCAN+rVV10", "starting_structure": "a calculated one from the Materials Project", "slab": {"atoms": 64, "thickness_A": 24.8, "surface_cell": {"a": 7.88, "b": 8.49, "gamma": 90.0}}}, "values": {"surface_energy_J_per_m2": 0.91, "ionisation_energy_eV": 4.42, "electron_affinity_eV": 4.1, "gap_at_face_eV": 0.32, "tensile_surface_stress_averaged_over_directions_N_per_m": -0.1, "outer_atoms_move_out_from_slab_middle_A": {"Se": -0.11}, "moment_within_spheres_of_topmost_atoms_μB": {"U": 2.0}, "their_moment_within_spheres_in_the_crystal_μB": {"U": 1.95}}, "ground_state": {"method": "r²SCAN+rVV10", "program": "our DFT code", "energy_above_hull_meV_per_atom": 0, "magnetic_order_without_4f_moments": "antiferromagnetic", "kind_of_order_is_decided_in_this_method": false}, "notes_on_the_results": {"notes": ["Those differ slightly, which adds to the error of any difference between the runs, and can by itself fail a check.", "A calculation of the band edges in HSE06 failed.", "Spin–orbit coupling is left out, which can narrow the gap, and move a band edge by up to about 1 eV if that has U character.", "Another cut of this face, which the learned potential puts about as low or lower, wasn't calculated to the end or failed a check.", "The remaining notes are on the crystal's structure and ground state.", "The magnetic order is undecided, since the lowest states are too close to rank with confidence.", "The gap depends on the order: in r²SCAN+rVV10 and on the same k-points, another state, with a net moment of 2.0 μB per formula unit, has a gap that is 0.09 eV narrower.", "A further run in VASP shows that spin–orbit coupling may open, close or invert a gap in the ground state."]}, "run_times": {"this_property": ["The learned potential PET-OMat, first guess at the structure, which DFT may not use (32 atoms): 11 s on 4 vCPUs (AMD EPYC).", "The learned potential PET-OMat, screening and relaxations of candidate slabs, 4 runs: from 63 s (at most 96 atoms, 1 face) to 9.0 min (at most 96 atoms, 14 faces) on 16 vCPUs (AMD EPYC), summing to 15 min.", "Our DFT code, r²SCAN+rVV10 relaxation in a fixed cell, 8 runs (spin-polarised, cell with vacuum): from 2.5 min (32 atoms, 9 k-points, 5 steps) to 9.7 min (96 atoms, 6 k-points, 5 steps) on 16 vCPUs, summing to 47 min.", "Our DFT code, r²SCAN+rVV10 single point, 13 runs (spin-polarised): from 49 s (32 atoms, 48 k-points) to 12 min (96 atoms, 8 k-points, cell with vacuum) on 16 vCPUs, summing to 58 min.", "Our DFT code, r²SCAN+rVV10 single point with band energies, 5 runs (spin-polarised): from 30 s (32 atoms, 24 k-points, bands at 1 k-point) to 17 min (96 atoms, 12 k-points, bands at 14 k-points, cell with vacuum) on 16 vCPUs, summing to 34 min.", "Our DFT code, HSE06 single point, 2 runs (32 atoms, 8 k-points, spin-polarised): 16 to 52 min each on 32 vCPUs (AMD EPYC).", "Our DFT code, PBEsol+U single point, 2 runs (32 atoms, 4 k-points, spin-polarised): 64 s to 1.9 min each on 4 vCPUs (AMD EPYC).", "Our DFT code, PBEsol+U search for the lowest filling of the orbitals (32 atoms, 4 k-points, spin-polarised, light settings): 6.8 min on 16 vCPUs (AMD EPYC).", "Our DFT code, HSE06 single point, with its SCF unconverged, 3 runs (64 atoms, spin-polarised, cell with vacuum): from 25 min (6 k-points) to 54 min (4 k-points) on 32 vCPUs, summing to 2.0 h.", "Our DFT code, HSE06 single point, with its SCF unconverged, 2 runs (32 atoms, 6 k-points, spin-polarised, cell with vacuum): 8.0 to 15 min each on 16 vCPUs (AMD EPYC).", "Our DFT code, r²SCAN+rVV10 single point, with its SCF unconverged (64 atoms, 16 k-points, spin-polarised, cell with vacuum): 43 min on 32 vCPUs (Intel Xeon).", "Our DFT code, r²SCAN+rVV10 single point (64 atoms, 16 k-points, spin-polarised, cell with vacuum): 2.1 h on 32 vCPUs (Intel Xeon).", "Our DFT code, r²SCAN+rVV10 single point with band energies, with its SCF unconverged (64 atoms, 16 k-points, bands at 16 k-points, spin-polarised, cell with vacuum): 38 min on 32 vCPUs (Intel Xeon).", "Our DFT code, r²SCAN+rVV10 single point with band energies (64 atoms, 16 k-points, bands at 16 k-points, spin-polarised, cell with vacuum): 4.2 h on 32 vCPUs (Intel Xeon).", "Our DFT code, HSE06 single point, out of memory (64 atoms, 6 k-points, spin-polarised, cell with vacuum): 73 s on 16 vCPUs (Intel Xeon).", "Together these used 393 vCPU-hours.", "These runs were for 4 cuts of its faces together."]}}